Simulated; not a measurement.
{"material": "ScCo on H-terminated diamond(110)", "family": "contacts to diamond", "design": {"semiconductor": "diamond", "face": "(110)", "contact": "ScCo", "termination": "H"}, "name": "ScCo on H-terminated diamond(110)", "semiconductor": "diamond", "semiconductor_face": "(110)", "contact": "ScCo", "contact_structure": "relaxed from COD 1523971", "contact_space_group": "Pm-3m", "spin": "none, so any magnetic order is left out", "terminating_element": "H", "segregated_element": null, "method": "Periodic cells of alternating semiconductor and contact, each with two interfaces and its own orientation of the contact, which takes the strain. The learned potential PET-MAD chose each cell's endings and arrangement. Our DFT code then relaxed all but the semiconductor's middle in r²SCAN (PAW, 480 eV). A barrier joins r²SCAN's Fermi level to the bulk's HSE06 band edges through the electrostatic potential in that middle, with spin–orbit coupling in the valence edge. It and the interface energy are means of the cell's two interfaces. The interface energy is against the bulk semiconductor and the strained contact, whose strain energy is the learned potential's, at the chemical potentials given, which are in the middle of any range that is left free, and against the pure element for any added atoms. That with no reservoir has each cell at the potentials that favour it least, of those that the two crystals allow. A relaxation has settled once its forces are under 0.12 eV/Å and the next step promises under 0.03 eV, or once they are under 0.35 eV/Å and two steps have gained under 0.03 eV.", "check_against_measurements": {"summary": "This method failed its comparison with measurements on such contacts. Against published hole barriers of 38 contacts on bare or terminated diamond, it was 0.62 eV off (root mean square), and 0.31 eV too high on average. The difference between two contacts or terminations was 0.66 eV off, which ties with the 0.67 eV of predicting none. Compounds and interface energies are unchecked. That comparison came before terminated faces were made to keep their order, and a rerun of most of those cases was no better. The calculated gap is 5.30 eV, against a measured 5.47 (as quoted by Baumann and Nemanich, Journal of Applied Physics 83, 2072, 1998). So these values are this method's, and aren't known to be a real contact's.", "properties": {}}, "notes": ["with one cell, the barrier is that of the arrangement found, and another search could give a different one", "every interface is clean and at 0 K; the search lets the outer 3 to 4 Å of each crystal mix, which for a reactive metal can take up most or all of the contact, as that may be only 11 Å thick", "the search is short and can miss the lowest arrangement, and the barriers have no image lowering or band bending", "the k-mesh is shifted to leave out the zone's centre, so states at a band's very edge aren't sampled; a negative barrier means that the Fermi level lies in the band, and its size is rough", "VASP supplied the band edges' small steps from the k-mesh to the true extrema, and the spin–orbit shift", "each face has one terminating atom for each of its outer atoms, and the search favoured arrangements that keep that layer on it under the contact"], "electron_barrier_eV": 4.28, "hole_barrier_eV": 1.02, "hse06_band_gap_eV": 5.3, "interface_energy_J_per_m2": 1.29, "interface_energy_with_no_reservoir_J_per_m2": 1.48, "values_are": "means over the cells", "cells_without_a_result": 0, "barrier_standard_error_eV": 0.14, "barrier_standard_error_is": "from the 0.14 eV by which such a contact's cells usually scatter", "chemical_potentials_against_the_elements_eV": {"C": 0.0, "Sc": -0.32, "Co": -0.32}, "cells": [{"contact_face": "(110)", "contact_strains_percent": [-1.8, -1.8], "area_angstrom2": 26.9, "formula": "C78H12Co10Sc12", "electron_barrier_eV": 4.28, "hole_barrier_eV": 1.02, "interface_energy_J_per_m2": 1.29, "k_mesh": [6, 4, 1], "largest_force_eV_per_angstrom": 0.202, "relaxation_settled": true, "thickest_mixed_layer_angstrom": 0.0, "contact_atoms": 22, "contact_atoms_over_3.6_angstrom_from_the_semiconductors": 21, "structure_from_the_learned_potential": {"lattice_angstrom": [[2.518, 3.561, 0.0], [-5.035, 3.561, 0.0], [-2.483, 1.039, 32.957]], "species": ["Sc", "Sc", "Co", "Co", "Co", "Sc", "Sc", "H", "H", "H", "H", "H", "H", "C", "C", "C", "C", "C", "C", "C", "C", "C", "C", "C", "C", "C", "C", "C", "C", "C", "C", "C", "C", "C", "C", "C", "C", "C", "C", "C", "C", "C", "C", "C", "C", "C", "C", "C", "C", "C", "C", "C", "C", "C", "C", "C", "C", "C", "C", "C", "C", "C", "C", "C", "C", "C", "C", "C", "C", "C", "C", "C", "C", "C", "C", "C", "C", "C", "C", "C", "C", "C", "C", "C", "C", "C", "C", "C", "C", "C", "C", "H", "H", "H", "H", "H", "H", "Sc", "Sc", "Co", "Co", "Co", "Sc", "Sc", "Co", "Co", "Sc", "Sc", "Co", "Co", "Sc", "Sc"], "cartesian_positions_angstrom": [[-1.272, 2.586, -12.548], [-3.818, 4.383, -12.532], [1.235, 3.481, -12.479], [-1.286, 5.263, -12.461], [-2.544, 3.481, -10.613], [-0.079, 4.42, -10.38], [-2.472, 6.102, -10.357], [-2.52, 3.231, -7.837], [-3.779, 4.755, -7.817], [-0.014, 3.251, -7.813], [-1.256, 1.205, -7.817], [-2.517, 6.827, -7.803], [-1.276, 4.758, -7.815], [1.249, 1.797, -6.897], [-0.007, 2.65, -6.888], [-2.522, 2.656, -6.898], [-2.525, 6.206, -6.886], [-1.265, 1.803, -6.891], [-1.262, 5.363, -6.892], [-0.006, 3.565, -5.664], [-3.777, 4.45, -5.663], [-1.265, 4.449, -5.665], [1.253, 4.447, -5.666], [-2.522, 3.562, -5.665], [-5.038, 3.569, -5.665], [-1.262, 5.34, -4.405], [-1.263, 1.78, -4.406], [-0.003, 2.669, -4.406], [1.258, 1.782, -4.404], [-2.519, 6.232, -4.407], [-2.522, 2.67, -4.405], [-2.518, 3.561, -3.147], [-1.259, 4.451, -3.147], [-2.518, 7.121, -3.147], [-3.777, 4.451, -3.147], [0.0, 3.561, -3.147], [-1.259, 0.89, -3.147], [-1.259, 5.341, -1.888], [-2.518, 2.67, -1.888], [-3.777, 5.341, -1.888], [-2.518, 6.231, -1.888], [-1.259, 1.78, -1.888], [0.0, 2.67, -1.888], [-2.518, 3.561, -0.629], [-1.259, 4.451, -0.629], [-2.518, 7.121, -0.629], [-3.777, 4.451, -0.629], [0.0, 3.561, -0.629], [1.259, 4.451, -0.629], [-1.259, 5.341, 0.629], [-2.518, 2.67, 0.629], [-3.777, 5.341, 0.629], [-2.518, 6.231, 0.629], [-1.259, 1.78, 0.629], [0.0, 2.67, 0.629], [-2.518, 3.561, 1.888], [-1.259, 4.451, 1.888], [-2.518, 7.121, 1.888], [-3.777, 4.451, 1.888], [0.0, 3.561, 1.888], [1.259, 4.451, 1.888], [-1.259, 5.341, 3.147], [-2.518, 2.67, 3.147], [-3.777, 5.341, 3.147], [-2.518, 6.231, 3.147], [-1.259, 1.78, 3.147], [0.0, 2.67, 3.147], [-1.258, 4.449, 4.404], [1.258, 4.449, 4.406], [0.001, 0.001, 4.404], [-0.0, 3.559, 4.405], [-3.776, 4.452, 4.406], [-2.519, 3.56, 4.405], [-1.26, 5.34, 5.662], [-1.258, 1.783, 5.66], [-2.518, 2.671, 5.662], [-2.517, 6.234, 5.662], [0.001, 2.672, 5.663], [1.26, 1.782, 5.662], [-2.514, 3.564, 6.92], [-1.261, 0.887, 6.916], [-1.259, 4.451, 6.923], [-0.002, 3.566, 6.92], [-3.773, 4.446, 6.918], [-0.0, 0.008, 6.92], [-2.521, 2.65, 8.145], [-1.258, 1.803, 8.142], [-2.516, 6.209, 8.142], [1.258, 1.804, 8.144], [-0.0, 2.658, 8.154], [-1.259, 5.356, 8.158], [-1.264, 1.18, 9.057], [-2.519, 6.809, 9.066], [-2.504, 3.255, 9.067], [-0.001, 3.262, 9.072], [-3.774, 4.761, 9.067], [-1.259, 4.778, 9.095], [-1.301, 1.897, 11.645], [-3.699, 3.583, 11.653], [-1.237, 4.522, 11.893], [-2.502, 2.74, 13.739], [0.016, 0.959, 13.756], [0.028, 3.623, 13.817], [-2.514, 5.418, 13.825], [1.273, 2.742, 16.048], [-1.244, 4.52, 16.017], [-1.242, 1.849, 16.013], [-3.767, 3.635, 16.014], [0.011, 0.962, 18.22], [-2.504, 2.74, 18.187], [0.009, 3.634, 18.228], [-2.5, 5.409, 18.223]]}, "structure_relaxed_in_r2scan": {"lattice_angstrom": [[2.518, 3.561, 0.0], [-5.035, 3.561, 0.0], [-2.468, 1.057, 33.201]], "species": ["Sc", "Sc", "Co", "Co", "Co", "Sc", "Sc", "H", "H", "H", "H", "H", "H", "C", "C", "C", "C", "C", "C", "C", "C", "C", "C", "C", "C", "C", "C", "C", "C", "C", "C", "C", "C", "C", "C", "C", "C", "C", "C", "C", "C", "C", "C", "C", "C", "C", "C", "C", "C", "C", "C", "C", "C", "C", "C", "C", "C", "C", "C", "C", "C", "C", "C", "C", "C", "C", "C", "C", "C", "C", "C", "C", "C", "C", "C", "C", "C", "C", "C", "C", "C", "C", "C", "C", "C", "C", "C", "C", "C", "C", "C", "H", "H", "H", "H", "H", "H", "Sc", "Sc", "Co", "Co", "Co", "Sc", "Sc", "Co", "Co", "Sc", "Sc", "Co", "Co", "Sc", "Sc"], "cartesian_positions_angstrom": [[-1.277, 2.581, -12.701], [-3.824, 4.378, -12.693], [1.228, 3.478, -12.687], [-1.291, 5.26, -12.674], [-2.548, 3.479, -10.773], [-0.095, 4.418, -10.554], [-2.48, 6.092, -10.54], [-2.52, 3.229, -7.824], [-3.77, 4.764, -7.824], [-0.009, 3.236, -7.82], [-1.258, 1.214, -7.82], [-2.512, 6.821, -7.807], [-1.275, 4.768, -7.818], [1.259, 1.792, -6.902], [0.0, 2.646, -6.895], [-2.521, 2.654, -6.893], [-2.521, 6.209, -6.892], [-1.262, 1.802, -6.895], [-1.261, 5.359, -6.894], [-0.004, 3.564, -5.67], [-3.778, 4.448, -5.666], [-1.262, 4.45, -5.664], [1.255, 4.448, -5.669], [-2.519, 3.563, -5.663], [-5.038, 3.565, -5.667], [-1.259, 5.342, -4.402], [-1.259, 1.78, -4.405], [-0.001, 2.673, -4.406], [1.258, 1.78, -4.405], [-2.519, 6.232, -4.404], [-2.517, 2.671, -4.402], [-2.518, 3.561, -3.147], [-1.259, 4.451, -3.147], [-2.518, 7.121, -3.147], [-3.777, 4.451, -3.147], [0.0, 3.561, -3.147], [-1.259, 0.89, -3.147], [-1.259, 5.341, -1.888], [-2.518, 2.67, -1.888], [-3.777, 5.341, -1.888], [-2.518, 6.231, -1.888], [-1.259, 1.78, -1.888], [0.0, 2.67, -1.888], [-2.518, 3.561, -0.629], [-1.259, 4.451, -0.629], [-2.518, 7.121, -0.629], [-3.777, 4.451, -0.629], [0.0, 3.561, -0.629], [1.259, 4.451, -0.629], [-1.259, 5.341, 0.629], [-2.518, 2.67, 0.629], [-3.777, 5.341, 0.629], [-2.518, 6.231, 0.629], [-1.259, 1.78, 0.629], [0.0, 2.67, 0.629], [-2.518, 3.561, 1.888], [-1.259, 4.451, 1.888], [-2.518, 7.121, 1.888], [-3.777, 4.451, 1.888], [0.0, 3.561, 1.888], [1.259, 4.451, 1.888], [-1.259, 5.341, 3.147], [-2.518, 2.67, 3.147], [-3.777, 5.341, 3.147], [-2.518, 6.231, 3.147], [-1.259, 1.78, 3.147], [0.0, 2.67, 3.147], [-1.259, 4.452, 4.403], [1.261, 4.453, 4.406], [0.001, -0.001, 4.407], [0.001, 3.561, 4.405], [-3.775, 4.451, 4.404], [-2.516, 3.559, 4.405], [-1.258, 5.34, 5.661], [-1.259, 1.779, 5.667], [-2.518, 2.672, 5.663], [-2.517, 6.232, 5.666], [0.002, 2.67, 5.662], [1.261, 1.777, 5.666], [-2.516, 3.564, 6.926], [-1.26, 0.885, 6.93], [-1.257, 4.449, 6.923], [-0.0, 3.558, 6.926], [-3.776, 4.448, 6.932], [0.0, -0.001, 6.933], [-2.518, 2.654, 8.153], [-1.26, 1.802, 8.155], [-2.513, 6.209, 8.162], [1.259, 1.803, 8.16], [-0.002, 2.653, 8.161], [-1.255, 5.356, 8.155], [-1.268, 1.19, 9.071], [-2.516, 6.795, 9.09], [-2.502, 3.246, 9.077], [-0.008, 3.244, 9.083], [-3.769, 4.775, 9.086], [-1.256, 4.778, 9.085], [-1.309, 1.921, 11.745], [-3.696, 3.593, 11.755], [-1.241, 4.535, 11.976], [-2.5, 2.755, 13.874], [0.018, 0.975, 13.887], [0.034, 3.636, 13.894], [-2.514, 5.433, 13.9], [1.276, 2.756, 16.123], [-1.24, 4.535, 16.102], [-1.237, 1.863, 16.095], [-3.762, 3.648, 16.097], [0.017, 0.976, 18.295], [-2.499, 2.755, 18.274], [0.014, 3.648, 18.303], [-2.496, 5.424, 18.301]]}}], "notes_on_the_results": {"notes": ["the search could add or remove atoms at the chemical potentials given, as if from a reservoir, and the interface energy includes what that gained; had the two crystals been their only source, with pure elements left over, the same cells would give 1.48 J/m², or less if those elements reacted in turn"]}, "run_times": ["structure search with the learned potential PET-MAD (112 atoms): 778 s on 16 vCPUs (AMD EPYC).", "r²SCAN relaxation in our DFT code (112 atoms): 167 s on 16 vCPUs (Intel Xeon).", "r²SCAN single point in our DFT code (112 atoms): 143 s on 16 vCPUs (Intel Xeon)."]}